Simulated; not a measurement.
{"fragment": "Br2", "formula": "Br2", "face": "C54-TiSi₂(111)", "about": "Part of a network of reactions for the thermal atomic layer deposition of TiSi2 on itself. The slab was cut from the crystal at rev-vdW-DF2's lattice (a = 4.805, b = 8.267, c = 8.541 Å), and is 6.9 Å thick, with its lowest 42% of atoms held and Si outermost. In rev-vdW-DF2 it had the lowest surface energy of 26 endings of 9 low-index faces that aren't polar, each in its smallest cell, at chemical potentials midway between those of the film's equilibria with its two neighbouring solids. In rev-vdW-DF2's tests of this slab with Cl, CO and an adatom, a finer k-mesh than the energies' moved an energy of adsorption by up to 0.01 eV (1.1%), a wider cell (where the site was the same) by 0.006 eV (0.5%), and more held layers by 0.04 eV (3.5%), where the percentages are of those energies' mean size. The film is taken to be this form of the crystal, though it may grow in another, or be amorphous.", "method": "Plane-wave PAW DFT. rev-vdW-DF2 made the structures and vibrations, from starts that learned potentials proposed, and r²SCAN+rVV10, optB88-vdW and RPBE are single points on those structures. optB88-vdW is close kin to rev-vdW-DF2, so their agreement shows little, and RPBE has no dispersion, so it binds large fragments too weakly. A star marks what is adsorbed. Each fragment is alone in its cell on a clean face, where a film that grows is crowded and rough. Energies are electronic, with no zero-point energy unless they say so. The slab is Ti24Si48, with its lowest 30 atoms held, in a cell of 1.36 nm² by 22.5 Å, with a dipole correction. Its k-mesh is 2×2 shifted for structures and 3×3 for energies, which are extrapolated from a Gaussian smearing of 0.2 eV. Each energy had a search for lower electronic states. rev-vdW-DF2's also tested for a magnet, and the other methods have spin only where it found one. Free molecules and solids were relaxed in rev-vdW-DF2 too, in cells and meshes of their own, and each method has one cutoff for them and the slab. Atoms count as bonded within 1.22 times the sum of their covalent radii plus 0.1 Å, and hollows of different stacking aren't told apart. Wavenumbers are with the slab held still, so by the reduced mass the stretch of a bond to one of its atoms is too low, by up to about half where that atom is much the lighter.", "search": "The learned potential PET-MAD relaxed 40 starts, which were made by docking it at random sites. Another learned potential relaxed 48 more starts. DFT relaxed 3 of the proposed structures.", "known_errors": ["Against 9 binding energies of H, O and small molecules on Ru, Rh and Ir, derived from measurements, the mean absolute error was 0.33 eV (29% of the mean size) in rev-vdW-DF2, 0.49 (43%) in r²SCAN+rVV10, 0.33 (29%) in optB88-vdW and 0.29 (25%) in RPBE. In rev-vdW-DF2, all of them were too strong. RPBE's error is mostly that of NH₃ and two alkanes, which it binds too weakly or not at all. In rev-vdW-DF2, 7 differences between them of over 0.2 eV (0.61 on average) were 25% off, and 100% had the right sign. So rev-vdW-DF2 missed our pass mark (0.2 eV and 25%, with differences under 50% off and 85% right in sign). Trends between faces are barely tested. No measured case had a halogen, a precursor or a large ligand, or was on Mo or a compound.", "A random 75 early fragments were searched again, about three times as hard and from another seed. In rev-vdW-DF2 that found a state over 0.1 eV lower (3% of a mean formation energy) in 6 of them, by at most 0.8 eV. The larger ones among them had had about 50 to 65 starts on PET-MAD, where later ones have 112."], "first_starts_that_became_something_else_on_PET-MAD": {"2 Br*": 40}, "outcome": "No minimum was found in which it stays whole. In rev-vdW-DF2 the lowest of its starts relaxed to 2 Br*.", "run_times": ["a search for a fragment's poses with the learned potential PET-MAD (74 atoms): 181 s on 16 vCPUs (AMD EPYC).", "relaxations with a learned potential, and not DFT (74 atoms): 10 s on one shared H100.", "rev-vdW-DF2 relaxation of a slab, 4 runs (72 to 74 atoms): 25 to 183 s each on 16 vCPUs (AMD EPYC).", "rev-vdW-DF2 single point on a slab, with a search for lower electronic states, 2 runs (72 atoms): 15 to 176 s each on 16 vCPUs (AMD EPYC).", "r²SCAN+rVV10 single point on a slab, with a search for lower electronic states (72 atoms): 68 s on 16 vCPUs (AMD EPYC).", "optB88-vdW single point on a slab, with a search for lower electronic states (72 atoms): 23 s on 16 vCPUs (AMD EPYC).", "RPBE single point on a slab, with a search for lower electronic states (72 atoms): 31 s on 16 vCPUs (AMD EPYC)."]}